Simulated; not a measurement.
{"formula": "Li2BeH4", "space_group": "P2_1/c", "property": "lattice thermal conductivity", "of": {"temperature_K": 300}, "method": {"name": "the phonons' Boltzmann equation with three-phonon, four-phonon and isotope scattering, and wave-like tunnelling between branches, on forces from r²SCAN", "program": "The DFT code, phono3py 4.13 and FourPhonon 1.3, with our own scripts for the force constants", "known_error": "In our tests near 300 K, some in PBEsol, crystals that were too anharmonic for this method or had imaginary modes came out at 0.3 to 4 times the measured value."}, "notes": ["An element's sites are numbered in the order in which the structure lists them.", "Wavevectors q are in the reciprocal axes of the conventional cell.", "The remaining notes are on the crystal's structure and ground state.", "The gap in r²SCAN is typically 20 to 30% too narrow, by our tests."], "caution": "Some of these results are doubtful; see the notes after them.", "values": {"conductivity_W_per_m_K": null}, "structure": {"cell": {"a": 6.959, "b": 8.258, "c": 8.187, "beta": 92.92}, "sites": [["Li", "4e", 0.0807, 0.073, 0.2943], ["Li", "4e", 0.1822, 0.0749, 0.9414], ["Li", "4e", 0.3422, 0.0902, 0.5906], ["Li", "4e", 0.379, 0.7151, 0.5888], ["Be", "4e", 0.0158, 0.7068, 0.9349], ["Be", "4e", 0.4663, 0.0696, 0.2001], ["H", "4e", 0.0395, 0.1302, 0.7165], ["H", "4e", 0.0517, 0.6248, 0.4093], ["H", "4e", 0.1509, 0.2032, 0.4703], ["H", "4e", 0.1678, 0.6277, 0.027], ["H", "4e", 0.2824, 0.4954, 0.6504], ["H", "4e", 0.4014, 0.0585, 0.8259], ["H", "4e", 0.4733, 0.0921, 0.374], ["H", "4e", 0.4868, 0.717, 0.3781]], "relaxed_in": "r²SCAN", "starting_structure": "a measured one, of the deuterated compound, from the Crystallography Open Database"}, "ground_state": {"method": "r²SCAN", "program": "dft", "energy_above_hull_meV_per_atom": 0, "magnetic_order": "none"}, "notes_on_the_results": {"notes": ["The conductivity isn't settled, since at 300 K the calculated widths of its phonons are on average 14.4% of their frequencies, and we trust this perturbation theory only up to 8%. Without four-phonon scattering, whose calculated rates are unsure once they are so high, the mean width would be 8.3%. The fitted force constants give no imaginary phonon.", "The solution itself came to 1.30 W/(m K), as a mean over directions. That and the figures below may be far off, and count as no values. In our tests, crystals that were too anharmonic mostly came out at 0.4 to 0.9 times their measured conductivities, but CuI at 4 times. The force constants were fitted to the forces in 70 randomly displaced supercells, with Born charges found by perturbation theory with r²SCAN.", "By direction, the solution came to 1.35 W/(m K) along a, 1.36 along b and 1.19 along c, and its principal values are 1.14, 1.36 and 1.42. The lowest lies 27° from c.", "The heat capacity is 2.41 MJ/(m³ K). In displacements as large as classical thermal motion's, the cubic forces are 22% of the harmonic ones. The strongest bonds set that figure, which says little of a loosely held atom. Over all the modes, most of which carry little heat, the phonons' widths are on average 14.4% of their frequencies, and would be 8.3% without four-phonon scattering. Four-phonon collisions make 39% of the scattering of those that carry the heat.", "Half of the heat is carried by phonons below 89 cm⁻¹, and nine tenths below 317, in a spectrum that reaches 1812 and whose widest gap runs from 1154 to 1632. Half is carried by free paths of over 1.5 nm, in modes that hold 0.75% of the heat capacity. Half is carried by phonons that are faster than 3.7 km/s, and half by those that live longer than 0.34 ps. These medians follow whichever modes still carry the heat, so more scattering can raise them.", "By frequency, in steps of 50 cm⁻¹ from zero, the shares of the heat are 5, 47, 19, 8, 5, 5, 4, 2 and 1%, with 4% above 450. By branch, counted from the lowest at each wavevector, the first 6 carry 11, 18, 1, 25, 2 and 2%, and the other 162 together 41%.", "These are the 8 modes with the largest shares of the heat on this mesh of 45 wavevectors, each with its number of equivalent wavevectors, its frequency, speed and lifetime, and their joint share: branch 4 at q = (1/5, 0, 0), ×2, 82 cm⁻¹, 8.0 km/s, 2.3 ps, 20.9%; branch 2 at q = (0, 1/3, 0), ×2, 73 cm⁻¹, 4.9 km/s, 1.1 ps, 6.6%; branch 2 at q = (1/5, 1/3, 0), ×4, 83 cm⁻¹, 4.5 km/s, 0.50 ps, 3.8%; branch 2 at q = (1/5, 0, 0), ×2, 46 cm⁻¹, 4.8 km/s, 1.1 ps, 3.8%; branch 8 at q = (0, 1/3, 0), ×2, 125 cm⁻¹, 6.3 km/s, 0.33 ps, 3.1%; branch 1 at q = (1/5, 0, −1/3), ×2, 78 cm⁻¹, 3.7 km/s, 0.97 ps, 2.6%; branch 9 at q = (1/5, 1/3, 0), ×4, 137 cm⁻¹, 4.3 km/s, 0.36 ps, 2.4%; branch 4 at q = (0, 0, 1/3), ×2, 102 cm⁻¹, 6.2 km/s, 0.25 ps, 2.3%. The modes nearest Γ also stand for the longer waves that the mesh misses, so their shares, and those of the lowest frequencies, depend on the mesh. The four-phonon rates are sampled at random, so the lifetime and share of a mode that is scattered mostly that way can be far off.", "It would be 23% higher without four-phonon scattering, the same with one isotope of each element, and the same by relaxation times, which treat every collision as resisting the flow. Tunnelling between modes gives 74% of it, or 0.96 W/(m K), which is left out of the shares of the heat above. Our own correction for the longest sound waves, which phono3py's mesh samples poorly, gives 4% of the conductivity. In grains of 100 nm, whose walls scatter every phonon, it is 1.29 W/(m K), or 99% as much. That includes 0.96 W/(m K) of tunnelling, which was calculated again with the walls' scattering added to the modes' widths. Of the heat in those grains, tunnelling aside, half is carried below 102 cm⁻¹ and nine tenths below 320, and the lowest three branches carry 31%. With tunnelling, the conductivity within such a grain is 1.31 W/(m K) along a, 1.35 along b and 1.19 along c. Tunnelling isn't calculated again for the mean values without four-phonon scattering and with one isotope of each element, but is held at 0.96 W/(m K).", "By the fitted force constants, the lowest optical mode at Γ is 84 cm⁻¹, with 81% of its kinetic energy on Li (65% on Li1) and 14% on H; and the lowest mode of the waves that double the cell, at q = (1/2, 0, 0), is 63 cm⁻¹, with 73% of its kinetic energy on Li (53% on Li1), 14% on H and 13% on Be. A mode can be low because its atoms are heavy, so these shares needn't show which atom is held most loosely.", "At 300 K its phonons are strongly damped. Heat then also shifts their frequencies, which is left out, and can change the value by a third or more. The widths and the four-phonon share may be too high, and the conductivity too low, since the crystal has stiff bonds, with phonons up to 1812 cm⁻¹, and where such bonds swing, as in a molecular ion, this method can overstate four-phonon scattering. Hydrogen's zero-point motion is large, and its effect on the force constants is left out. In our test, r²SCAN gave LiH 1.5 times its measured conductivity, and NaH 3 times a pressed pellet's.", "A separate calculation of its harmonic spectrum, by frozen waves, found no imaginary mode at its own wavevectors.", "The remaining notes are on the crystal's structure and ground state.", "Learned potentials relaxed some other structures of this formula and put them higher, and DFT didn't calculate them, so one may still be lower."]}, "run_times": {"this_property": ["Drawing of randomly displaced supercells: 12 s on 4 vCPUs (AMD EPYC).", "r²SCAN single point, 74 runs: from 8 s (168 atoms, 4 k-points) to 28 s (280 atoms, 2×2×2 k-mesh) on 16 vCPUs (AMD EPYC), summing to 17 min.", "r²SCAN DFPT permittivity and Born charges with their ground state (56 atoms, 24 k-points, further k-points of its own for the field's response): 18 s on 16 vCPUs (AMD EPYC).", "phono3py and FourPhonon, phonon Boltzmann transport with three-phonon scattering and randomly sampled four-phonon processes, after a fit of force constants to given forces (56 atoms, 45 three-phonon q-points): 21 min on 32 vCPUs (AMD EPYC).", "Together these used 16 vCPU-hours."]}}